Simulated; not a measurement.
{"formula": "TiFe2Co3", "space_group": "Cmmm", "property": "plasma frequency and Fermi velocity", "method": {"name": "r²SCAN", "program": "The DFT code and BoltzTraP2 26.3.1", "known_error": "In our tests on 28 metals, its plasma frequencies missed the measured ones by 13% in the median and were mostly too high, most of all in the magnets Fe and FeSn, at 1.7 and 2.6 times the measured."}, "notes": ["BoltzTraP2 interpolated the bands from 622 irreducible k-points. The sums over the Fermi surface are at 300 K, without spin–orbit coupling. The plasma frequency is Drude's, unscreened. All electrons are taken to have one mean free path λ, which isn't calculated. Correlations that make electrons heavier are left out.", "These are the figures of the magnetic order that is given, and can change much with that order.", "The remaining notes are on the crystal's structure and ground state.", "r²SCAN puts the magnetic metals Cr, Fe and Co too low in energy beside many of their compounds, so one that has been made can seem unstable, most of all where that element is among its competing phases.", "r²SCAN can give a metal moments that are too large, or that the real one lacks, and can choose the wrong order."], "structure": {"cell": {"a": 4.085, "b": 12.296, "c": 5.765}, "sites": [["Ti", "4i", 0, 0.3367, 0], ["Fe", "2a", 0, 0, 0], ["Fe", "2d", 0, 0, 0.5], ["Fe", "4j", 0, 0.3313, 0.5], ["Co", "4l", 0, 0.5, 0.2595], ["Co", "8n", 0, 0.1648, 0.258]], "relaxed_in": "r²SCAN", "starting_structure": "a calculated one from the Alexandria database"}, "values": {"plasma_frequency_eV": 3.37, "rms_fermi_velocity_1e5_m_per_s": 4.04, "resistivity_times_mean_free_path_1e-16_ohm_m2": 19.2, "lowest_plasma_frequency_eV": 3.13, "highest_plasma_frequency_eV": 3.73, "resistivity_times_mean_free_path_along_best_axis_1e-16_ohm_m2": 16.8, "resistivity_times_mean_free_path_along_worst_axis_1e-16_ohm_m2": 21.3, "spin_polarisation_of_current_percent": 42}, "ground_state": {"method": "r²SCAN", "program": "dft", "energy_above_hull_meV_per_atom": 19, "magnetic_order": "ferromagnetic"}, "notes_on_the_results": {"notes": ["The plasma frequency is 3.73 eV along a, 3.21 along b and 3.13 along c, with a root mean square of 3.37.", "The resistivity times λ is 16.8 × 10⁻¹⁶ Ω m² along a, 20.1 along b and 21.3 along c, with a harmonic mean of 19.2.", "The mean plasma frequency is 2.84 eV for the majority spin and 1.81 eV for the minority spin, which add in squares. In these sums the two spins have 0.20 and 0.12 states per eV and atom, with root-mean-square velocities of 4.28 and 3.59 × 10⁵ m/s. With one relaxation time, the current's spin polarisation is 42%, in favour of the majority spin."]}, "run_times": {"this_property": ["r²SCAN single point with band energies, 6 runs (12 atoms, 576 k-points, spin-polarised): from 44 s (bands at 99 k-points) to 89 s (bands at 320 k-points) on 16 vCPUs (Intel Xeon), summing to 6.5 min.", "BoltzTraP2, band interpolation and Boltzmann transport, 3 runs (12 atoms, 15 bands): from 5 s (99 irreducible k-points) to 7 s (622 irreducible k-points) on 4 vCPUs (AMD EPYC), summing to 17 s.", "Together these used 1.8 vCPU-hours."]}}